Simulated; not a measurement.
{"formula": "Cs3CdMn2Cl9", "space_group": "P-3m1", "property": "refractive index and optical absorption", "method": {"name": "r²SCAN+U+rVV10 by independent particles, moved to HSE06's gap, without excitons, local fields, phonons or spin–orbit coupling", "program": "dft", "known_error": "We have no test on magnets, and in our tests on 54 other crystals with direct gaps over 1.2 eV, it missed the refractive index measured below the gap by 3% on average."}, "notes": ["In a magnet one shift for all transitions is crude, and those within an ion's own shell, which colour many such crystals, are missing.", "The onsets share the error of HSE06's gap. We have no test on such salts of divalent manganese, and in our tests on ten ionic halides without moments, to which it gave 4 to 6 eV, HSE06 was 1.1 to 2.6 eV narrower than the measured band gap.", "The remaining notes are on the crystal's structure and ground state.", "In our tests on five chlorides and bromides, the gap in r²SCAN with a U was up to 1.5 eV too narrow.", "r²SCAN+U+rVV10 can choose the wrong magnetic order, or give one to a crystal that really has none."], "structure": {"cell": {"a": 7.257, "c": 8.889}, "sites": [["Cs", "1a", 0, 0, 0], ["Cs", "2d", "1/3", "2/3", 0.3342], ["Cd", "1b", 0, 0, 0.5], ["Mn", "2d", "1/3", "2/3", 0.8372], ["Cl", "3e", 0.5, 0, 0], ["Cl", "6i", 0.1697, 0.8303, 0.6706]], "relaxed_in": "r²SCAN+U+rVV10 (U = 1.7 eV on Mn)", "starting_structure": "a calculated one from the Alexandria database"}, "values": {"refractive_index_at_long_wavelengths": 1.8, "electronic_permittivity": 3.23, "refractive_index_at_589_nm": 1.83, "birefringence_at_long_wavelengths": 0.0, "birefringence_at_589_nm": 0.001, "abbe_number": 35, "onset_of_direct_absorption_at_1_per_μm_eV": 4.43, "onset_above_band_gap_eV": 0.33, "onset_of_direct_absorption_at_10_per_μm_eV": 5.13, "direct_absorption_at_589_nm_per_μm": 0, "efficiency_of_an_ideal_solar_cell_0.5_μm_thick_by_direct_absorption_percent": 0.0}, "ground_state": {"method": "r²SCAN+U+rVV10", "program": "dft", "energy_above_hull_meV_per_atom": 3, "magnetic_order": "antiferromagnetic"}, "notes_on_the_results": {"notes": ["Every transition is moved up by 0.72 eV, which makes the least direct gap 4.14 eV, as in HSE06. The band gap in HSE06 is 4.10 eV, and without phonons nothing is absorbed between the two.", "The transition across r²SCAN+U+rVV10's least direct gap, at Γ, is weak: its Kane energy 2|p|²/m is 0.32 eV, as a mean over polarisations (0.49 across c and 0.00 along c). That is summed over the 2 transitions within about 0.03 eV of the lowest. The first transition at that point whose mean Kane energy is 1 eV or more lies 0.78 eV higher.", "Some polarisation reaches 1 per μm at 4.36 eV, and at 4.75 eV all of them do, a spread of 0.40 eV. By axis, it is first reached at 4.36 eV across c and 4.75 eV along c.", "Up to 11 eV, the mean ε₂, smoothed by 0.1 eV, has peaks of 1.3 at 5.6 eV, 2.3 at 6.8 eV, 4.0 at 9.5 eV and 4.5 at 10.4 eV."]}, "run_times": {"this_property": ["HSE06 single point with band energies (15 atoms, 18 k-points, bands at 2 k-points, spin-polarised): 60 s on 16 vCPUs (Intel Xeon).", "r²SCAN+U+rVV10 single point with independent-particle optics (15 atoms, 5×5×5 k-mesh, 153 bands, k·p interpolation between the k-points, spin-polarised): 1.7 min on 16 vCPUs (Intel Xeon).", "r²SCAN+U+rVV10 single point with independent-particle optics (15 atoms, 5×5×5 k-mesh, 1 k-point for the optics, 42 empty bands, spin-polarised): 50 s on 16 vCPUs (Intel Xeon).", "Together these used 56 vCPU-minutes."]}}